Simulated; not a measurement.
{"formula": "CsYGeBr6", "space_group": "P312", "property": "spin–orbit splittings at the band edges", "method": {"name": "r²SCAN with spin–orbit coupling", "program": "dft", "known_error": "In our tests on 11 semiconductors with no atom heavier than tellurium, r²SCAN's split-off energies were typically 5% under the measured ones (in Carrier and Wei, arXiv:cond-mat/0403409), while its gaps are usually too narrow, and its spin splittings have had only one test against measurement (Sakano et al., arXiv:1205.3005)."}, "notes": ["The bands, and so the gap, were made self-consistent with spin–orbit coupling, with no atom moved.", "Coordinates of k are in the reciprocal axes of the conventional cell.", "The remaining notes are on the crystal's structure and ground state.", "The gap of a halide in r²SCAN+rVV10 is typically 25 to 35% too narrow, by our tests."], "values": {"r²SCAN_gap_without_the_coupling_eV": 3.87, "r²SCAN_gap_with_the_coupling_eV": 3.77, "valence_top_at": "H", "conduction_bottom_at": "near k = (0.67, −0.33, 0.25)", "valence_spin_splitting_meV": 76, "conduction_spin_splitting_meV": 71}, "structure": {"cell": {"a": 7.22, "c": 7.917}, "sites": [["Cs", "1a", 0, 0, 0], ["Y", "1d", "1/3", "2/3", 0.5], ["Ge", "1f", "2/3", "1/3", 0.5], ["Br", "6l", 0.0003, 0.3713, 0.296]], "relaxed_in": "r²SCAN+rVV10", "starting_structure": "a calculated one from the Alexandria database"}, "ground_state": {"method": "r²SCAN+rVV10", "program": "dft", "energy_above_hull_meV_per_atom": 44, "magnetic_order": "none"}, "notes_on_the_results": {"notes": ["Without the coupling, neither edge is a threefold level that lies clear of the other bands, so no split-off energy is given.", "Spins at the valence edge: the band's two branches lie 76 meV apart, with their spins along [0 0 1]. The edge is a valley away from the k-points at which time reversal makes them meet, so it has no linear coefficient. Of such points the band comes nearest to the edge at L, 58 meV lower, near which its branches part by 2αk, with α of 0.24 eV Å roughly along [0 1 0], 0.14 along [2 1 0], and next to nothing at right angles to both.", "Spins at the conduction edge: the band's two branches lie 71 meV apart, with their spins along [0 0 1]. The edge is a valley away from the k-points at which time reversal makes them meet, so it has no linear coefficient. Of such points the band comes nearest to the edge at M, 183 meV higher, near which its branches part by 2αk, with α of 0.47 eV Å roughly along [0 3 −1] and 0.05 across it."]}, "run_times": {"this_property": ["r²SCAN single point, 2 runs (9 atoms): 7 s (48 k-points) and 11 s (5×5×5 k-mesh) on 4 vCPUs (AMD EPYC).", "r²SCAN single point with band energies, 3 runs (9 atoms, 48 k-points): from 12 s (bands at 15 k-points) to 18 s (bands at 35 k-points) on 4 vCPUs, summing to 46 s.", "r²SCAN+SOC single point with band energies (9 atoms, 48 k-points, with a search for the band edges over many further k-points): 26 s on 16 vCPUs (AMD EPYC).", "Together these used 11 vCPU-minutes."]}}